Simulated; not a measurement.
{"material": "amorphous As₁₅Ge₇Se₇₈", "nominal_atomic_percent": {"As": 15.0, "Ge": 7.0, "Se": 78.0}, "how_its_cells_were_made": "A learned potential (a NEP) cooled 6 melts of about 100 atoms (starting temperature 1200 K) at 0.7 K/ps, under 0.3 GPa, and another, PET-MAD, annealed them. VASP, in r²SCAN+rVV10 without spin, then relaxed each glass's atoms and volume at 0 K. The melts were cooled under a load, which was chosen to bring six trial glasses near their measured densities. So fast a quench leaves more disorder than a real glass has, and the composition may really crystallise or unmix.", "cells": 6, "density": {"method": "The volume that VASP's r²SCAN+rVV10 gave after the learned potential's quench.", "known_error": "It was about 4% under the measured density in 32 chalcogenide glasses and films.", "g_per_cm3": 4.24}, "thermal_conductivity": {"method": "Calculated by the harmonic theory of Allen and Feldman, in r²SCAN+rVV10 without spin, by our plane-wave PAW DFT code. That relaxed each cell's atoms again at its volume, to 0.003 eV/Å, and found its force constants by perturbation theory, at 300 eV and Γ. They were interpolated to 4×4×4 wavevectors, with the long-ranged forces of the Born charges. Those forces are left out in cell 6, where the filled and empty levels at that k-point, which may be a defect's, lie within 0.5 eV, and the levels there are smeared by 0.05 eV. A mode's diffusivity sums its couplings to the others by the heat flux, and we gave that sum's delta function a Gaussian's standard deviation of 0.35 to 0.38 meV, which is four spacings of the lower half of the modes. The modes have Bose–Einstein statistics, and the structure is frozen at every temperature. Anharmonicity, the long free paths of sound waves, any electrons' heat and a film's interfaces are left out.", "known_error": "It usually reads low, and it failed its check on changes. For about 35 chalcogenide glasses and films at room temperature, it gave a median of about 0.75 of the measured value, and 0.6 to 1.15 for eight in ten. Most bulk selenides read about 0.7, as did Ge₂Sb₂Te₅, the best-measured film, while one laboratory's films and two Te-rich glasses mostly read high. It followed the changes among bulk Ge–Ga–Se glasses, but among like tellurides it did worse than assuming none. Other temperatures are unchecked, and many such glasses soften or crystallise below 600 K.", "numerical_tests": "In tests on about ten chalcogenide cells, another k-point moved the value at 300 K by up to 4%, and the recommended 500 eV by about 1% at most. Leaving out the Born charges' forces lowered it by 2 to 6%. VASP's force constants, with our own sum, gave 7% more in one cell. Twice the atoms moved GeSe₂'s by −1 ± 3%.", "cautions": ["Some of these results are doubtful; see the notes after them."], "at_300_k_w_per_m_k": 0.136, "its_standard_error_over_the_cells": 0.002, "by_cell_at_300_k_w_per_m_k": {"1": 0.137, "2": 0.145, "3": 0.135, "4": 0.135, "5": 0.136, "6": 0.128}, "thermal_diffusivity_at_300_k_mm2_per_s": 0.105, "by_temperature_w_per_m_k": {"100 K": 0.124, "150 K": 0.131, "200 K": 0.134, "250 K": 0.135, "300 K": 0.136, "400 K": 0.137, "500 K": 0.137, "600 K": 0.138}, "notes_on_the_results": {"cautions": ["In cells 3 and 6, some interpolated modes away from Γ are imaginary, and are left out."]}}, "minimum_thermal_conductivity": {"method": "Cahill and Pohl's formula, for comparison, with the speeds of sound from Voigt's averages of VASP's r²SCAN+rVV10 elastic constants. For those a learned potential proposed how the ions follow a strain.", "known_error": "It reads high. For about 35 chalcogenides, the value at 300 K was a median 1.3 times the measured one, and 1.1 to 2.1 for eight in ten. Such cells' Young's moduli average about 14% under the measured ones, so the speeds are probably a little low.", "longitudinal_and_transverse_speeds_km_per_s": [2.07, 1.13], "at_300_k_w_per_m_k": 0.24, "at_high_temperature_w_per_m_k": 0.25}, "thermodynamics": {"method": "Our harmonic sums over the same r²SCAN+rVV10 modes of our DFT code, at constant volume.", "known_error": "They weren't checked against measurements. They leave out anharmonicity, expansion, the glass transition and the configurational entropy.", "heat_capacity_j_per_g_k": {"100 K": 0.225, "150 K": 0.266, "200 K": 0.287, "250 K": 0.298, "300 K": 0.304, "400 K": 0.311, "500 K": 0.314, "600 K": 0.316}, "vibrational_entropy_at_300_k_j_per_k_and_mole_of_atoms": 42.8, "zero_point_energy_mev_per_atom": 25.9}, "vibrations": {"method": "Our sums over the same harmonic r²SCAN+rVV10 modes and Allen–Feldman diffusivities of our DFT code, with the cells pooled. A participation ratio is 1 where all atoms share a mode's energy equally.", "known_error": "They weren't checked against measurements. In four cells of various glasses, VASP's wavenumbers agreed within about 5 cm⁻¹ (root mean square). So small a cell describes the lowest band poorly, and overstates a localised mode's participation ratio.", "columns": ["per cent of the modes", "their mean diffusivity in mm²/s", "per cent of the conductivity at 300 K", "their mean participation ratio at Γ", "per cent of the infrared intensity at Γ, by the Born charges of cells 1, 2, 3, 4 and 5"], "by_wavenumber_per_cm": {"0 to 20": [3.8, 0.38, 14.2, 0.43, 0.2], "20 to 40": [10.4, 0.248, 25.7, 0.47, 0.7], "40 to 60": [11.1, 0.183, 20.1, 0.47, 1.6], "60 to 80": [10.7, 0.138, 14.6, 0.44, 2.7], "80 to 100": [9.7, 0.103, 9.8, 0.4, 2.9], "100 to 120": [8.7, 0.073, 6.2, 0.35, 3.1], "120 to 140": [5.9, 0.038, 2.1, 0.23, 2.1], "140 to 160": [1.8, 0.014, 0.2, 0.12, 0.6], "160 to 180": [0.1, 0.007, 0.0, 0.03, 1.2], "180 to 200": [2.5, 0.007, 0.2, 0.06, 3.7], "200 to 220": [4.6, 0.019, 0.8, 0.1, 20.3], "220 to 240": [7.6, 0.025, 1.7, 0.15, 21.3], "240 to 260": [9.3, 0.025, 2.1, 0.2, 16.3], "260 to 280": [8.9, 0.021, 1.6, 0.16, 11.8], "280 to 300": [4.1, 0.014, 0.5, 0.08, 7.9], "300 to 320": [1.0, 0.004, 0.0, 0.04, 3.6]}}, "dielectric_response": {"method": "Perturbation theory in r²SCAN+rVV10 by our DFT code, on one shifted k-point, with the ions' part from the harmonic modes at Γ. One soft mode can dominate that part in a cell, so these are medians over cells 1, 2, 3, 4 and 5.", "known_error": "These weren't checked against measurements, and defect levels in a quenched cell's gap can inflate them. In 99 chalcogenide cells the electronic constant was a median 6% above that of a method in VASP, and the static one 9%. In cell 2, the program warned that the k-points may be too few for this response.", "electronic_dielectric_constant": 7.36, "static_dielectric_constant": 9.39, "mean_born_charges_e": {"As": 1.63, "Ge": 2.42, "Se": -0.52}}, "run_times": ["r²SCAN+rVV10 relaxation, perturbation theory with a field and Allen–Feldman sums in our DFT code, 5 runs (97 to 103 atoms): 933 to 1,409 s each on 16 vCPUs (AMD EPYC).", "r²SCAN+rVV10 relaxation, perturbation theory and Allen–Feldman sums in our DFT code (103 atoms): 1,318 s on 16 vCPUs (AMD EPYC)."]}